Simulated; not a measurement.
{"formula": "NaBaP3O9", "space_group": "P2_12_12_1", "property": "relaxed structure and ground state", "method": {"name": "PBEsol", "program": "dft", "in_general": "The crystal is relaxed with density functional theory in a plane-wave PAW code, using PBEsol, a GGA functional, with spin. DFT starts from a learned potential's guess (PET-MAD or PET-OMat) where that lies near the starting structure, and from the starting structure too where the guess goes far. A few collinear magnetic orders are tried wherever a moment survives, and the relaxation keeps the starting symmetry unless such an order lowers it. All this is at 0 K, for perfectly ordered crystals, without zero-point energy, spin–orbit coupling, a Hubbard U or long-range dispersion forces."}, "structure": {"cell": {"a": 5.794, "b": 11.084, "c": 12.309}, "sites": [["Na", "4a", 0.1015, 0.0244, 0.3638], ["Ba", "4a", 0.0974, 0.3925, 0.419], ["P", "4a", 0.0891, 0.2978, 0.6842], ["P", "4a", 0.1044, 0.6496, 0.6454], ["P", "4a", 0.1127, 0.9117, 0.6289], ["O", "4a", 0.0061, 0.0584, 0.927], ["O", "4a", 0.0134, 0.9968, 0.5468], ["O", "4a", 0.086, 0.1783, 0.7588], ["O", "4a", 0.0822, 0.402, 0.7755], ["O", "4a", 0.1083, 0.7769, 0.5803], ["O", "4a", 0.1242, 0.8019, 0.886], ["O", "4a", 0.1591, 0.059, 0.1789], ["O", "4a", 0.1677, 0.3749, 0.1979], ["O", "4a", 0.1851, 0.6952, 0.1252]], "relaxed_in": "PBEsol", "starting_structure": "a measured one from the Crystallography Open Database", "before_relaxation": {"space_group": "P2_12_12_1", "cell": {"a": 5.785, "b": 11.055, "c": 12.278}, "sites": [["Na", "4a", 0.1016, 0.0236, 0.3643], ["Ba", "4a", 0.0985, 0.392, 0.4193], ["P", "4a", 0.0905, 0.2992, 0.6863], ["P", "4a", 0.1043, 0.6526, 0.6424], ["P", "4a", 0.1152, 0.9134, 0.629], ["O", "4a", 0.0069, 0.0623, 0.9303], ["O", "4a", 0.0216, 0.9992, 0.5478], ["O", "4a", 0.0799, 0.1804, 0.7622], ["O", "4a", 0.085, 0.4043, 0.7769], ["O", "4a", 0.1114, 0.7794, 0.5791], ["O", "4a", 0.1168, 0.8027, 0.8846], ["O", "4a", 0.1548, 0.0595, 0.1807], ["O", "4a", 0.1622, 0.3703, 0.1937], ["O", "4a", 0.18, 0.6929, 0.1306]]}}, "values": {"volume_Å3_per_atom": 14.12, "density_g_per_cm3": 3.34, "formation_energy_eV_per_atom": -2.496, "band_gap_eV": 5.49, "least_direct_gap_eV": 5.49, "magnetic_order": "none"}, "measured": ["Measured at an unlisted temperature: a = 5.785 Å, b = 11.055 Å and c = 12.278 Å (Martin and Mitschler, Acta Crystallographica B 28, 2348, 1972; COD 2107409). The relaxed volume is 0.7% larger. In the measured cell, the relaxed fractional coordinates put every atom within 0.08 Å of its measured place."], "notes_on_the_results": {"notes": ["Relaxed NaBaP₃O₉: space group P2_12_12_1, 56 atoms in the primitive cell, 14.12 Å³ per atom, 3.34 g/cm³", "Neighbours: Na has 6 O at 2.33 to 2.57 Å [1 more O at 3.16 Å]. Ba has 8 O at 2.66 to 3.00 Å [1 more O at 3.43 Å]. P1, P2 and P3 have 4 O at 1.49 to 1.65 Å. O1, O2, O7 and O8 have 1 P at 1.49 to 1.50 Å, 1 Na at 2.33 to 2.57 Å and 1 Ba at 2.66 to 2.76 Å. O3, O4 and O5 have 2 P at 1.61 to 1.65 Å (125 to 129° apart). O6 and O9 have 1 P at 1.50 to 1.51 Å, 1 Na at 2.51 to 2.52 Å and 2 Ba at 2.72 to 3.00 Å. The shortest Na–Ba distance is 3.95 Å.", "Formation energy: −2.496 eV per atom, from bcc Na (space group Im-3m), bcc Ba (space group Im-3m), black P (space group Cmce; measured enthalpies usually start from red P or else from white P, which lies higher) and O₂ molecules.", "Magnetism: no moments survive from a start with parallel spins.", "Band gap (PBEsol): 5.49 eV, direct, at Γ."]}, "run_times": {"this_calculation": ["The learned potential PET-MAD, first guess at the structure, which DFT may not use (56 atoms): 19 s on 4 vCPUs (AMD EPYC).", "PBEsol single point (56 atoms, 12 k-points, spin-polarised): 97 s on 4 vCPUs (AMD EPYC).", "PBEsol single point (56 atoms, 60 k-points): 23 s on 16 vCPUs (AMD EPYC).", "PBEsol relaxation (56 atoms, 12 k-points, 8 steps): 26 s on 16 vCPUs (AMD EPYC).", "PBEsol single point with band energies, 2 runs (56 atoms, 12 k-points): 41 s (bands at 10 k-points) and 44 s (bands at 50 k-points) on 16 vCPUs.", "Together these used 43 vCPU-minutes."]}}